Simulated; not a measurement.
{"formula": "Cd3TeS2", "space_group": "Fdd2", "property": "point defect", "of": {"defect": "Co on Cd's site", "site": ["Cd", "16b", 0.0182, 0.0783, 0.511]}, "method": {"name": "HSE06 supercell at one k-point, with the atoms held where r²SCAN+rVV10 left them after a search in PBEsol, and corrected for its size", "program": "VASP 6.6.1, with our DFT code for the band gap and the permittivities, and pydefect 0.10.1 for the correction", "known_error": "Twelve levels of V to Ni in five semiconductors, none an oxide or halide, lay 0.2 eV too near the valence band on average and up to 0.75."}, "notes": ["Charges from +3 to −1 were calculated, in a supercell of 72 atoms whose images lie 12.1 Å apart. There, at one mean-value k-point, away from Γ, VASP relaxed 27 defect structures with PBEsol, and then, with r²SCAN+rVV10, the best at each charge that the defect held. A relaxation stops, often at its first step in the second functional, once it is predicted to gain under 4 meV more in the first or 8 meV in the second, and that gain is counted. One that runs out of steps may have up to 50 meV left. The size correction (after Kumagai and Oba) uses a static permittivity of 9.8 to 9.9 by axis. Of three sites it is on the one that is lowest at a charge of +1, by 0.38 and 0.51 eV in PBEsol. Its other charges were started only there, and on another site its levels may differ.", "Where Co has a partly filled d or f shell, its levels are less sure, since its structures and spins come from semilocal functionals, and a hybrid too can misplace such a shell.", "Only the nearest neighbours are listed, so longer bonds may be left out.", "The remaining notes are on the crystal's structure and ground state.", "Without spin–orbit coupling, a narrow gap in r²SCAN+rVV10 of a compound of Sb, Te, Hg or Tl can be too wide as well as too narrow."], "values": {"host_band_gap_eV": 1.67, "stable_charges": [0], "transition_levels": []}, "structure": {"cell": {"a": 8.579, "b": 25.74, "c": 12.114}, "sites": [["Cd", "16b", 0.0005, 0.2406, 0], ["Cd", "16b", 0.0184, 0.4186, 0.5164], ["Cd", "16b", 0.0182, 0.0783, 0.511], ["Te", "16b", 0.0017, 0.3295, 0.1331], ["S", "8a", 0, 0, 0.1355], ["S", "8a", 0, 0, 0.6361], ["S", "16b", 0.0006, 0.164, 0.1334]], "relaxed_in": "r²SCAN+rVV10", "starting_structure": "a calculated one from the Alexandria database"}, "ground_state": {"method": "r²SCAN+rVV10", "program": "our DFT code", "energy_above_hull_meV_per_atom": 23, "magnetic_order": "none"}, "notes_on_the_results": {"notes": ["VASP then ran HSE06 on four of the defect's structures and on the perfect cell, with the atoms held. Those are the states that were stable in r²SCAN or might become so, with any other spin that lay lowest in PBEsol but that neither of the two could hold, and the hybrid hasn't tested any other charge. The valence-band top is the perfect cell's highest level, moved by r²SCAN's step from its k-point to the true top, and the gap of 1.7 eV is HSE06's by our DFT code. These values leave out spin–orbit coupling, which narrows the ground state's gap by 0.10 eV.", "The defect is neutral at every Fermi level, with no level found in the gap. No positive state was found to be stable in the gap. No negative state was found to be stable in the gap.", "Counting from the valence-band top, the study from r²SCAN+rVV10's energies, in the same gap, has no level in the gap.", "At a charge of 0, with three unpaired electrons and 93% of the atoms' spin on one Co, it has 2 S at 2.28 Å and 2 Te at 2.61 Å, where Cd had 2 S at 2.53 Å and 2 Te at 2.79 Å.", "In HSE06 some of the charge is in a band at a charge of +3, so that state is left out."]}, "run_times": {"this_property": ["Our DFT code, r²SCAN single point (24 atoms, 15 k-points): 34 s on 4 vCPUs (AMD EPYC).", "Our DFT code, r²SCAN single point (24 atoms, 75 k-points): 25 s on 16 vCPUs (AMD EPYC).", "Our DFT code, r²SCAN single point with band energies (24 atoms, 15 k-points, bands at 33 k-points): 31 s on 16 vCPUs (AMD EPYC).", "Our DFT code, r²SCAN single point with band energies (24 atoms, 15 k-points, bands at 4 k-points): 37 s on 4 vCPUs (AMD EPYC).", "Our DFT code, HSE06 single point (24 atoms, 32 k-points): 5.4 min on 32 vCPUs (AMD EPYC).", "Our DFT code, r²SCAN single point with band energies (24 atoms, 32 k-points, bands at 4 k-points): 42 s on 4 vCPUs (AMD EPYC).", "Our DFT code, r²SCAN DFPT Γ-point phonons, permittivity and Born charges with their ground state (24 atoms, 48 k-points, further k-points of its own for the field's response): 7.0 min on 16 vCPUs (AMD EPYC).", "pydefect, finite-size charge corrections, 34 runs: 2 to 3 s each on 4 vCPUs, summing to 70 s.", "Its runs, timed or not, include those on the perfect crystal, and the semilocal search for the defect's structures."]}}